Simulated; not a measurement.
{"formula": "Ca3Ti2Si3O12", "space_group": "Ia-3d", "property": "band gap", "method": {"name": "HSE06, without phonons or spin–orbit coupling", "program": "dft", "known_error": "In our tests on seven magnetic oxides of Ti or V, HSE06's gap was 0.9 to 2.2 eV wider than the measured one."}, "notes": ["Excitations within a partly filled d shell can absorb light far below this gap.", "The remaining notes are on the crystal's structure and ground state.", "r²SCAN+U can choose the wrong magnetic order, or give one to a crystal that really has none.", "A U can give moments to a compound with one d electron that really has none, as it does the metal SrVO₃, and VO₂, whose ions really pair."], "caution": "The crystal's structure or ground state is in some doubt; see the notes after the results.", "values": {"band_gap_eV": 3.12, "gap_type": "direct", "valence_top_at": "H", "conduction_bottom_at": "H", "least_direct_gap_eV": 3.12, "sizes_of_the_largest_moments_within_atomic_spheres_μB": {"Ti": 0.72}}, "structure": {"cell": {"a": 12.166}, "sites": [["Ca", "24c", 0.125, 0, 0.25], ["Ti", "16a", 0, 0, 0], ["Si", "24d", 0.375, 0, 0.25], ["O", "96h", 0.0403, 0.0485, 0.6567]], "relaxed_in": "r²SCAN+U (U = 1.4 eV on Ti)", "starting_structure": "a calculated one from the Materials Project"}, "ground_state": {"method": "r²SCAN+U", "program": "dft", "energy_above_hull_meV_per_atom": 0, "band_gap_eV": 1.99, "magnetic_order": "antiferromagnetic", "kind_of_order_is_decided_in_this_method": false}, "notes_on_the_results": {"notes": ["The remaining notes are on the crystal's structure and ground state.", "The magnetic order is undecided, since the lowest states are too close to rank with confidence.", "The gap depends on the order: in r²SCAN+U and on the same k-points, another state, with a net moment of 0.5 μB per formula unit, has a gap that is 0.06 eV narrower."]}, "run_times": {"this_property": ["HSE06 single point (80 atoms, 2×2×2 k-mesh, spin-polarised): 47 s on 32 vCPUs (AMD EPYC)."]}}